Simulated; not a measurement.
{"formula": "PbLuCuSe2S", "space_group": "Cmcm", "property": "relaxed structure and formation energy", "method": {"name": "r²SCAN", "program": "dft", "known_error": "On compounds other than oxides and halides in our tests, it missed measured formation enthalpies by 0.06 eV per atom and volumes by 1.6% on average. Its competing phases and elements may have used any of our builds. Put on one zero, their energies agreed within 0.13 meV per atom in nine of ten, but about one magnetic run in fifty ended in another state."}, "notes": ["A learned potential took the relaxation's first steps, and DFT finished it. No distortion of lower symmetry was looked for, except any that an order of spins or orbitals brings, so the crystal may be unstable against one.", "The values with spin–orbit coupling rest on a further run, with no atom moved. All the others leave it out. In our tests on four compounds of Pb, formation energies lay 0.12 eV per atom below measured enthalpies on average without the coupling, and 0.03 below with it.", "The hull is built from a list of measured and predicted phases of these elements, in the same method. Most of those were relaxed by a learned potential and then loosely by DFT, which in a few left the potential's cell as it was.", "In our tests the cohesive energies of 22 transition metals missed by 0.4 eV per atom on average, and a compound carries its elements' errors in proportion.", "Without spin–orbit coupling, which lowers free atoms of Tl, Pb, Bi and Po, the cohesive energy is too high.", "Our list of phases has no other structure of this formula, so none was compared.", "r²SCAN puts Cu's and Ag's filled d levels too high, so such a compound's gap is typically 0.6 to 1.1 eV too narrow, and can close.", "With spin–orbit coupling a gap in r²SCAN is usually too narrow, so it needn't be nearer the real one than the gap without."], "values": {"formation_energy_eV_per_atom": -1.19, "energy_above_hull_meV_per_atom": 12, "cohesive_energy_eV_per_atom": 4.37, "band_gap_eV": 1.72, "gap_is_direct": false, "least_direct_gap_eV": 1.88, "density_g_per_cm3": 7.84, "volume_Å3_per_atom": 22.44, "magnetic_order": "none", "formation_energy_with_spin_orbit_eV_per_atom": -1.145, "band_gap_with_spin_orbit_eV": 1.26, "least_direct_gap_with_spin_orbit_eV": 1.56, "dimensions_of_bonding": 3, "is_polar": false, "nearest_neighbours_Å": {"Cu–S": 2.37, "Cu–Se": 2.45, "Lu–S": 2.69, "Pb–S": 3.05}, "neighbours": {"Pb": "2 S at 3.05 Å and 6 Se (4 at 3.17 and 2 at 3.42 Å)", "Lu": "2 S at 2.69 Å, 4 Se at 2.81 Å and 4 Cu at 3.23 Å [LuS₂Se₄ octahedron]", "Cu": "2 S at 2.37 Å, 2 Se at 2.45 Å and 4 Lu at 3.23 Å [CuS₂Se₂ tetrahedron, angles 102 to 115°]", "Se": "1 Cu at 2.45 Å, 2 Lu at 2.81 Å and 3 Pb (2 at 3.17 and 1 at 3.42 Å)", "S": "2 Cu at 2.37 Å (115° apart), 2 Lu at 2.69 Å and 2 Pb at 3.05 Å"}, "shortest_distances_of_other_pairs_Å": {"Pb–Cu": 3.59, "Pb–Pb": 3.98, "Lu–Lu": 3.98, "Cu–Cu": 3.98}, "lowest_mixture_of_other_formulas": [{"formula": "PbLuCuSe3", "space_group": "Cmcm", "share_of_atoms": 0.333, "formation_energy_eV_per_atom": -1.139, "structure_is_from": "the Materials Project"}, {"formula": "Lu2S3", "space_group": "Fddd", "share_of_atoms": 0.278, "formation_energy_eV_per_atom": -2.325, "structure_is_by_analogy": true}, {"formula": "PbSe", "space_group": "Fm-3m", "share_of_atoms": 0.222, "formation_energy_eV_per_atom": -0.676, "structure_is_from": "the Materials Project"}, {"formula": "Cu3Se2", "space_group": "P-42_1m", "share_of_atoms": 0.139, "formation_energy_eV_per_atom": -0.191, "structure_is_from": "the Materials Project"}, {"formula": "Cu", "share_of_atoms": 0.028}], "energy_above_that_mixture_meV_per_atom": 12}, "structure": {"cell": {"a": 3.979, "b": 13.424, "c": 10.082}, "sites": [["Pb", "4c", 0, 0.2579, 0.25], ["Lu", "4a", 0, 0, 0], ["Cu", "4c", 0, 0.5256, 0.25], ["Se", "8f", 0, 0.3597, 0.5613], ["S", "4c", 0, 0.9303, 0.25]], "relaxed_in": "r²SCAN", "before_relaxation": {"source": "a calculated one from the Open Quantum Materials Database", "space_group": "Cmcm", "cell": {"a": 3.982, "b": 13.494, "c": 10.082}, "sites": [["Pb", "4c", 0, 0.2561, 0.25], ["Lu", "4a", 0, 0, 0], ["Cu", "4c", 0, 0.5269, 0.25], ["Se", "8f", 0, 0.3587, 0.5591], ["S", "4c", 0, 0.9309, 0.25]]}}, "notes_on_the_results": {"notes": ["Through its 6 Se and 2 S, Pb shares faces with 2 Pb, edges with 4 Pb, 6 Lu and 3 Cu, and corners with 4 Lu and 4 Cu. Through its 4 Se and 2 S, Lu shares edges with 6 Pb, 2 Lu and 4 Cu, and corners with 4 Pb and 2 Lu (Lu–S–Lu 139°). Through its 2 Se and 2 S, Cu shares edges with 3 Pb and 4 Lu, and corners with 4 Pb and 2 Cu (Cu–S–Cu 115°).", "The formation energy is relative to fcc Pb, hcp Lu (ferromagnetic in r²SCAN, unlike the real metal; the moments lower that metal by about 25 meV per Lu atom), fcc Cu, trigonal Se and orthorhombic S₈.", "No moments survive from a start with parallel spins.", "The band gap is indirect, from the zone-boundary point k = (0, 1, 0) to a point near k = (0.37, 1, 0). The least direct gap lies at the zone-boundary point k = (0, 1, 0). Here k is in the reciprocal axes of the conventional cell."]}, "run_times": {"relaxation_and_ground_state": ["The learned potential PET-MAD, first guess at the structure, which DFT may not use (12 atoms): 13 s on 4 vCPUs (AMD EPYC).", "r²SCAN single point, 2 runs (12 atoms): 12 s (24 k-points) and 40 s (48 k-points, spin-polarised) on 4 vCPUs (Intel Xeon).", "r²SCAN relaxation (12 atoms, 48 k-points, 6 steps): 22 s on 4 vCPUs (Intel Xeon).", "r²SCAN relaxation (12 atoms, 180 k-points, 2 steps): 8 s on 16 vCPUs (Intel Xeon).", "r²SCAN single point with band energies (12 atoms, 48 k-points, bands at 67 k-points): 13 s on 16 vCPUs (Intel Xeon).", "r²SCAN single point with band energies, 2 runs (12 atoms, 48 k-points): 13 s (bands at 7 k-points) and 19 s (bands at 30 k-points) on 4 vCPUs (Intel Xeon).", "r²SCAN+SOC single point with band energies, 2 runs (12 atoms, 24 k-points): 17 s (bands at 8 k-points) and 20 s (with a search for the band edges over many further k-points) on 16 vCPUs (Intel Xeon).", "Together these used 23 vCPU-minutes."]}}